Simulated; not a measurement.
{"formula": "C36H36N2Si2", "space_group": "P-1", "property": "band gap under pressure", "method": {"name": "r²SCAN+rVV10, from cells of slightly less and more volume with the shape and atoms relaxed, at 0 K", "program": "dft", "known_error": "In our tests of r²SCAN on nine mostly stiff crystals without moments, the gap's dE/d ln V was on average 1.0 eV from the measured one and its dE/dP 7 meV per GPa, though a soft crystal's error per GPa can be many times that."}, "notes": ["Its molecules, chains or layers are only weakly bound to one another, so the modulus, and any slope per GPa, is rough."], "caution": "Some of these results are doubtful; see the notes after them.", "values": {"gap_slope_with_pressure_meV_per_GPa": -74.5, "gap_slope_with_log_volume_eV": 0.75, "least_direct_gap_slope_with_log_volume_eV": 0.71, "hydrostatic_bulk_modulus_GPa": 10.1}, "structure": {"cell": {"a": 5.808, "b": 7.767, "c": 17.565, "alpha": 99.81, "beta": 95, "gamma": 105.02}, "sites": [["N", "2i", 0.1348, 0.1195, 0.3629], ["H", "2i", 0.0626, 1.0052, 0.909], ["H", "2i", 0.0942, 0.4174, 0.1636], ["H", "2i", 0.1537, 0.1974, 0.9861], ["H", "2i", 0.1937, 0.7181, 0.5907], ["H", "2i", 0.1211, 0.602, 0.0659], ["H", "2i", 0.2202, 0.7182, -0.0082], ["H", "2i", 0.2905, 0.0986, 0.3474], ["H", "2i", 0.2654, 0.223, 0.2342], ["H", "2i", 0.2014, 0.6111, 0.4287], ["H", "2i", 0.2832, 0.0158, 0.9868], ["H", "2i", 0.2884, 0.0748, 0.6917], ["H", "2i", 0.3091, 0.7252, 0.3092], ["H", "2i", 0.3663, 0.5208, 0.6614], ["H", "2i", 0.2932, 0.9142, 0.1976], ["H", "2i", 0.3127, 0.525, 0.0036], ["H", "2i", 0.3803, 0.0597, 0.1317], ["H", "2i", 0.4105, 0.9353, 0.7883], ["H", "2i", 0.4996, 0.6982, 0.547], ["Si", "2i", 0.4595, 0.2041, 0.8952], ["C", "2i", 0.0278, 0.386, 0.2168], ["C", "2i", 0.0413, 0.2334, 0.3255], ["C", "2i", 0.0639, 0.0627, 0.4315], ["C", "2i", 0.1358, 0.6907, 0.6454], ["C", "2i", 0.1243, 0.2765, 0.2564], ["C", "2i", 0.1542, 0.5412, 0.7554], ["C", "2i", 0.1663, 0.0549, 0.5698], ["C", "2i", 0.2312, 0.58, 0.6849], ["C", "2i", 0.2171, 0.0961, 0.9492], ["C", "2i", 0.2297, 0.1193, 0.5003], ["C", "2i", 0.2549, 0.4327, 0.7978], ["C", "2i", 0.275, 0.6459, 0.0353], ["C", "2i", 0.3401, 0.3404, 0.8356], ["C", "2i", 0.3385, 0.1159, 0.6383], ["C", "2i", 0.3766, 0.7052, 0.4301], ["C", "2i", 0.4429, 0.9751, 0.1681], ["C", "2i", 0.4377, 0.7711, 0.3621], ["C", "2i", 0.4593, 0.2441, 0.5038]], "relaxed_in": "r²SCAN+rVV10", "starting_structure": "a measured one from the Crystallography Open Database"}, "ground_state": {"method": "r²SCAN+rVV10", "program": "dft", "energy_above_hull_meV_per_atom": 209, "band_gap_eV": 1.64, "magnetic_order": "none"}, "notes_on_the_results": {"notes": ["With 2% less and more volume (steps of 0.02 in ln V), and the shape and atoms relaxed, the pressure changes by +0.22 and −0.18 GPa, which is a bulk modulus of 10.1 GPa. Each 1% of volume changes a by 0.12%, b by 0.15% and c by 0.65%, and the angles too.", "The r²SCAN+rVV10 gap changes by −17 meV when squeezed and by +14 meV when stretched, so dE/d ln V is 0.75 eV and dE/dP is −74.5 meV per GPa.", "The least direct gap changes by −15 meV when squeezed and by +14 meV when stretched, so its dE/d ln V is 0.71 eV and its dE/dP is −70.1 meV per GPa.", "A slope of under 1 eV in the volume is within the method's error, so even its sign is unsure.", "The remaining notes are on the crystal's structure and ground state.", "Its volume ends 7% smaller and its cell's c ends 7% shorter than in the measured structure from which it began. The calculation leaves out thermal and zero-point expansion.", "In our tests on crystals of molecules, so narrow a gap in r²SCAN+rVV10 was typically 25 to 40% narrower than HSE06's, which may itself be too narrow."]}, "run_times": {"this_property": ["r²SCAN+rVV10 relaxation in a fixed cell, 11 runs (76 atoms, 60 k-points): from 29 s (1 step) to 3.1 min (9 steps) on 16 vCPUs, summing to 19 min.", "r²SCAN+rVV10 single point with band energies, 3 runs (76 atoms): from 14 s (18 k-points, bands at 47 k-points) to 40 s (18 k-points, bands at 46 k-points) on 16 vCPUs, summing to 83 s.", "Together these used 5.4 vCPU-hours."]}}